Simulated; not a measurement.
{"formula": "SrCeTi2O6", "space_group": "I-42m", "property": "magnetic ground state among collinear orders", "method": {"name": "r²SCAN+U (U = 1 eV on Ce and 1.4 eV on Ti)", "program": "dft", "known_error": "On oxides and halides of Ce and uranium we have tested it on only two measured magnets, which are too few to give its error."}, "notes": ["The moments are spins alone, and a site's is that within a sphere whose radius is about 0.4 of its atom's shortest bond.", "The polarisation is averaged over about 0.1 eV, and is negative since it favours the spin of the negative moments.", "The electrons with a U may settle in several states, and this is the lowest that a search found in this cell. The moment on Ce is the spin alone, without the orbital moment, which opposes the spin and is usually larger."], "caution": "Some of these results are doubtful; see the notes after them.", "values": {"magnetic_order": "ferrimagnetic", "kind_of_order_is_decided_in_this_method": true, "net_moment_μB_per_formula_unit": 0.0, "site_moments_μB": {"Ce": 0.92, "Ti": -0.36}, "spin_polarisation_at_fermi_level_percent": -91, "whole_band_gap_of_the_insulating_spin_eV": 1.85, "list_of_orders": [{"order": "the ground state's order (spins opposed in none of the Ti–Ti pairs at 3.89 Å, none at 3.97 Å and all of the Ce–Ti pairs at 3.39 Å)", "energy_meV_per_magnetic_atom": -8.9}, {"order": "parallel spins", "energy_meV_per_magnetic_atom": 0}, {"order": "spins opposed in all of the Ti–Ti pairs at 3.89 Å, none at 3.97 Å and half of the Ce–Ti pairs at 3.39 Å (0.2 μB on Ti)", "energy_meV_per_magnetic_atom": 6.0}]}, "structure": {"cell": {"a": 5.507, "c": 7.944}, "sites": [["Sr", "2a", 0, 0, 0], ["Ce", "2b", 0, 0, 0.5], ["Ti", "4d", 0, 0.5, 0.25], ["O", "4c", 0, 0.5, 0], ["O", "8i", 0.2024, 0.2024, 0.2573]], "relaxed_in": "r²SCAN+U (U = 1 eV on Ce and 1.4 eV on Ti)", "starting_structure": "a calculated one, made by putting other elements into a structure from the Materials Project or the Crystallography Open Database and relaxing it with the learned potential PET-OMat"}, "ground_state": {"method": "r²SCAN+U", "program": "dft", "energy_above_hull_meV_per_atom": 19}, "notes_on_the_results": {"notes": ["By their coarse meshes of k-points, the list's energies can be several meV off.", "Another structure of this formula, one built by analogy with a form of CaPrTi₂O₆, in space group Pc, lies 14 meV per atom below the crystal.", "Spins are opposed in all of the Ce–Ti pairs at 3.39 Å and in none of the Ti–Ti pairs at 3.89 Å. The pairs of Ti spins that O bridges at over 140° are Ti–O–Ti at 3.89 Å (158°) and 3.97 Å (180°).", "This is the lowest state found from ten collinear starts. The list's distances and energies, per Ce or Ti atom, are from rougher runs with fewer k-points, on the structure relaxed from parallel spins. With the full k-points, and relaxed only where that promised a gain, this state lies 8.5 meV per Ce or Ti atom below parallel spins. Relaxing this order promised next to no gain, so its structure is the one to which the parallel start relaxed. The list leaves out further states, from +8.8 up.", "The Ti ions lie on a symmetry axis and, by a rough count from the net moment, may have their d level partly filled, and no run started from a Jahn–Teller distortion that alternates from ion to ion. So r²SCAN+U could have missed a gap that needs such a distortion, or an order of the orbitals or charges.", "It is a half-metal, with its gap in the spin of the positive moments. The polarisation's average reaches an edge of that gap, so the polarisation isn't a half-metal's 100% in the other spin, and the crystal may only be near one.", "The crystal comes out as a metal with its U, which suits insulators: a U favours moments, and an order of charges or orbitals that would open a gap can be missed."]}}